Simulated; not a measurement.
{"formula": "Mg2Zn3SeS4", "space_group": "I-4m2", "property": "band gap", "method": {"name": "HSE06, without phonons or spin–orbit coupling, but for the values that name the coupling", "program": "dft", "known_error": "In our tests on 150 semiconductors to which it gave 1 to 4 eV, HSE06 missed the measured gap by 0.3 eV on average, and was up to about 1 eV too narrow in ionic ones."}, "values": {"band_gap_eV": 3.53, "gap_type": "direct", "valence_top_at": "Γ", "conduction_bottom_at": "Γ", "least_direct_gap_eV": 3.53, "band_gap_with_spin_orbit_eV": 3.5}, "structure": {"cell": {"a": 3.917, "c": 27.898}, "sites": [["Mg", "4e", 0, 0, 0.1925], ["Zn", "2a", 0, 0, 0], ["Zn", "4e", 0, 0, 0.4066], ["Se", "2c", 0, 0.5, 0.25], ["S", "4f", 0, 0.5, 0.0467], ["S", "4f", 0, 0.5, 0.6403]], "relaxed_in": "r²SCAN", "starting_structure": "a calculated one, made by putting other elements into a structure from the Materials Project or the Crystallography Open Database and relaxing it with the learned potential PET-OMat"}, "ground_state": {"method": "r²SCAN", "program": "dft", "energy_above_hull_meV_per_atom": 41, "band_gap_eV": 2.96, "magnetic_order": "none"}, "notes_on_the_results": {"notes": ["The gap with spin–orbit coupling is HSE06's, less the 0.03 eV that the coupling takes from the gap in r²SCAN on this structure."]}, "run_times": {"this_property": ["HSE06 single point with band energies (10 atoms, 49 k-points, bands at 3 k-points): 19 s on 16 vCPUs (AMD EPYC).", "r²SCAN+SOC single point with band energies (10 atoms, 49 k-points, with a search for the band edges over many further k-points): 19 s on 16 vCPUs (AMD EPYC).", "Together these used 10 vCPU-minutes.", "Of these, the runs added for a study of the band edges with spin–orbit coupling (methods run: r²SCAN+SOC) used 5.1 vCPU-minutes.", "A calculation may also rest on runs that weren't added for it."]}}